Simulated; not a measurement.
{"material": "Pnma TiB(001) on Pm-3m NdCd(100)", "family": "joints between two conductors", "design": {"substrate": "NdCd", "film": "TiB", "fit": 1}, "method": "One abrupt interface between two stoichiometric slabs in vacuum, at 0 K, with the film strained to the substrate. Indices are on the axes of each space group's standard setting. Each crystal was relaxed beforehand in r²SCAN+rVV10 in VASP. The learned potential PET-MAD ranked its faces and endings, and with D3 chose the arrangement, and but for magnetic metals and some other magnets set the film's thinning and inner displacements and each slab's far face, which DFT holds as they are. r²SCAN+rVV10 in our DFT code (PAW, 480 eV, dipole correction) relaxed up to 6 Å on each side of the interface, and the same atoms of each slab alone, for up to three pairs of endings. The values are those of the pair with the highest work of separation less the cost of its two cuts, which is the potential's less what the bare slabs gain in DFT. That pair's bare film is then compared, by its shape, with a table, made once beforehand, of the substrates that this library's calculations relaxed for the same cut of its face. Here the most like of them lies clearly above the lowest in a cell that tiles this one, of those with no more paired anions. So the film is also started from that lowest slab, strained to fit, and relaxed and run in the same way as the search's. It ends 0.27 J/m² lower, so the work of separation, the film's bare levels and the contact potential are that film's.", "check_against_measurements": {"summary": "The works were compared with published values for 30 pairs. The 6 pairs of solid elements, whose values rest on estimated surface energies, were 0.27 J/m² off (root mean square), but the 24 of a metal on a carbide, nitride or boride, mostly measured as liquid drops and then raised by 28% (the median by which the solid metals' calculated surface energies exceed their liquids' measured surface tensions), were 1.3 J/m² too high on average, and their differences hardly beat predicting none (1.15 against 1.26 J/m²). The work functions of 41 faces, nearly all of elements, were 0.31 eV off, and 0.11 eV too low on average. Works between other compounds, and the distance, are unchecked. About a fifth of the library was added after this comparison: most of its magnets, ordered alloys and semimetals, every crystal of over 24 atoms, and those with Pr, Nd or a noble gas.", "properties": {"work of separation": {"bar": "missed, with an error in a change of 1.18 J/m², against a bar of 0.45 and 1.44 for predicting no change", "least_change_taken_as_resolved": "1.45 J/m²"}, "contact potential": {"bar": "missed, with an error in a change of 0.41 eV, against a bar of 0.30 and 0.82 for predicting no change", "least_change_taken_as_resolved": "0.45 eV"}}}, "warnings": ["The 4f electrons of Nd are held in the core, as for a trivalent atom, by pslibrary's PAW files with an added f projector that was set by agreement with VASP.", "Nothing tests how far the two crystals would react in time, or whether this interface could be grown. Other faces, endings or oxygen contents can give very different values."], "caution": "Some of these results are doubtful; see the notes after them.", "substrate": {"formula": "NdCd", "space_group": "Pm-3m", "lattice_lengths_A": [3.823, 3.823, 3.823], "face": "(100)", "cells_in_the_ending": 1, "outer_planes_before_relaxing": "Cd, Nd at 1.9 Å", "on_the_relaxed_bare_face": "each element's outermost atom lies at a depth of 0.0 Å for Cd and 1.8 Å for Nd", "bare_work_function_eV": 4.05}, "film": {"formula": "TiB", "space_group": "Pnma", "lattice_lengths_A": [6.101, 3.047, 4.554], "face": "(001)", "cells_in_the_ending": 1, "outer_planes_before_relaxing": "B, TiB at 1.0 Å, TiB at 2.2 Å", "on_the_relaxed_bare_face": "each element's outermost atom lies at a depth of 0.0 Å for B and 0.6 Å for Ti", "note": "The lattice lengths are the unstrained crystal's, and the bare levels the strained film's.", "bare_work_function_eV": 4.2}, "fit": "4 cells of TiB(001) on 5 of NdCd(100), with [120] along [012], in 73.1 Å² and 136 atoms; the film is strained by −0.8% and −0.9% in the plane and +0.5% along its normal", "values": {"work_of_separation_J_per_m2": 2.81, "shortest_distance_across_A": 2.33, "contact_potential_eV": 0.14}, "standard_errors": {"work_of_separation_J_per_m2": 0.01, "shortest_distance_across_A": 0.15, "contact_potential_eV": 0.35}, "definitions": {"work_of_separation_J_per_m2": "The energy to part the interface into two relaxed slabs, with the film still strained.", "shortest_distance_across_A": "The shortest distance between an atom of the substrate and one of the film.", "contact_potential_eV": "The film's work function less the substrate's, on the bare faces that join.", "standard_errors": "Rough allowances for tied endings or joined cells, a field in a slab, charge in r²SCAN's bands or a semimetal's gap on the k-mesh. They aren't statistical, and leave out the method's own error."}, "search": ["the learned potential PET-MAD, with D3's dispersion, relaxed 48 placings of 6 pairs of endings, and has a work of separation of 3.15 J/m² for this one, against its own bare slabs", "NdCd ends, before relaxing and in one cell of its face, in Cd, Nd at 1.9 Å", "TiB ends, before relaxing and in one cell of its face, in B, TiB at 1.0 Å, TiB at 2.2 Å", "the potential has no spin, and was given La in place of Nd"], "other_endings": ["with NdCd ending in Nd, Cd at 1.9 Å and TiB ending in TiB, TiB at 1.1 Å, TiB at 2.3 Å, the search's own cells rank 0.02 J/m² behind in the same DFT, and that pair was taken no further", "with NdCd ending in Nd, Cd at 1.9 Å, the search's own cells rank 0.09 J/m² behind in the same DFT, and that pair was taken no further", "another pair of endings ties with the first, in this ranking or in the potential's alone, so its values could have come first"], "bonding": "shortest distance across 2.33 Å (B–Cd, the film's atom first); contacts within 1.17 times their covalent radii and 0.7 Å of both atoms' shortest: B–Cd 17.8 per nm² at 2.33–2.65 Å, B–Nd 12.3 per nm² at 2.66–2.96 Å, Ti–Cd 19.2 per nm² at 2.79–3.08 Å, Ti–Nd 1.4 per nm² at 3.41 Å", "structure": {"cell_A": [[3.823, 7.645, 0.0], [-7.645, 3.823, 0.0], [0.0, 0.0, 40.96]], "symbols": "Nd Cd Nd Cd Nd Cd Nd Cd Nd Cd Nd Cd Nd Cd Nd Cd Nd Cd Nd Cd Nd Cd Nd Cd Nd Cd Nd Cd Nd Cd Nd Cd Nd Cd Nd Cd Nd Cd Nd Cd Ti Ti B B Ti Ti B B Ti Ti B B Ti Ti B B Ti Ti B B Ti Ti B B Ti Ti B B Ti Ti B B Ti Ti B B Ti Ti B B Ti Ti B B Ti Ti B B Ti Ti B B Ti Ti B B Ti Ti B B Ti Ti B B Ti Ti B B Ti Ti B B Ti Ti B B Ti Ti B B Ti Ti B B Ti Ti B B Ti Ti B B Ti Ti B B", "substrate_atoms": 40, "positions_from_the_learned_potential_A": [[-3.82, 3.82, 6.57], [-1.91, 5.73, 8.41], [-3.82, 3.82, 10.49], [-1.91, 5.73, 12.49], [-3.82, 3.82, 14.41], [-1.94, 5.83, 16.48], [-4.0, 3.79, 17.86], [-1.9, 6.03, 19.43], [-3.82, 7.64, 6.57], [-1.91, 9.55, 8.41], [-3.82, 7.65, 10.49], [-1.91, 9.56, 12.49], [-3.82, 7.65, 14.41], [-2.33, 9.33, 16.61], [-5.01, 7.89, 19.54], [-2.03, 9.01, 19.53], [-3.82, 11.46, 6.57], [-5.73, 5.73, 8.41], [3.82, 7.65, 10.49], [-5.73, 5.73, 12.49], [0.0, 0.0, 14.41], [-5.82, 6.05, 16.53], [-7.4, 4.07, 18.89], [-4.44, 4.99, 20.76], [-0.0, 3.82, 6.57], [1.91, 5.73, 8.41], [-0.0, 3.82, 10.49], [1.91, 5.73, 12.49], [0.0, 3.82, 14.41], [2.08, 5.48, 16.49], [-0.51, 3.26, 18.95], [1.4, 6.85, 20.67], [-0.0, 7.64, 6.57], [-1.91, 1.91, 8.41], [-0.0, 7.65, 10.49], [-1.91, 1.91, 12.49], [0.0, 7.65, 14.41], [-1.7, 1.97, 16.26], [0.31, 7.67, 17.85], [-3.32, 2.12, 20.62], [-4.28, 5.04, 34.39], [-1.45, 5.99, 33.38], [-0.24, 7.98, 33.28], [-5.19, 4.74, 32.34], [-3.95, 6.74, 32.24], [-1.12, 7.69, 31.11], [-2.3, 5.7, 30.95], [-3.12, 7.02, 30.05], [-4.33, 5.03, 29.96], [-1.45, 5.99, 28.81], [-0.25, 7.98, 28.7], [-5.16, 4.75, 27.8], [-3.96, 6.74, 27.69], [-1.09, 7.7, 26.54], [-2.29, 5.71, 26.43], [-3.12, 7.03, 25.52], [-4.31, 5.04, 25.42], [-1.46, 5.98, 24.26], [-0.24, 7.98, 24.16], [-5.18, 4.75, 23.33], [-4.0, 6.76, 23.14], [-1.08, 7.69, 22.02], [-2.26, 5.72, 21.99], [-3.04, 7.04, 21.19], [-3.33, 2.17, 34.39], [-0.5, 3.12, 33.38], [0.72, 5.12, 33.28], [-0.41, 9.52, 32.34], [-3.0, 3.88, 32.24], [-0.16, 4.82, 31.11], [-1.35, 2.84, 30.95], [-2.17, 4.15, 30.05], [-3.38, 2.16, 29.96], [-0.49, 3.12, 28.81], [0.71, 5.11, 28.7], [-0.38, 9.53, 27.8], [-3.0, 3.88, 27.69], [-0.14, 4.83, 26.54], [-1.33, 2.84, 26.43], [-2.16, 4.16, 25.52], [-3.34, 2.17, 25.42], [-0.52, 3.12, 24.24], [0.71, 5.12, 24.16], [-0.4, 9.52, 23.31], [-3.01, 3.87, 23.14], [-0.13, 4.84, 22.0], [-1.28, 2.87, 21.81], [-2.07, 4.22, 21.1], [1.45, 6.95, 34.39], [-7.19, 4.07, 33.38], [-5.97, 6.07, 33.28], [0.55, 6.65, 32.34], [1.78, 8.66, 32.24], [0.79, 1.96, 31.11], [3.43, 7.61, 30.95], [-1.21, 1.29, 30.05], [1.4, 6.94, 29.96], [-7.18, 4.07, 28.81], [-5.98, 6.07, 28.7], [0.58, 6.66, 27.8], [1.78, 8.65, 27.69], [0.82, 1.96, 26.54], [3.45, 7.62, 26.42], [-1.2, 1.29, 25.51], [1.44, 6.95, 25.41], [-7.21, 4.07, 24.23], [-6.0, 6.07, 24.17], [0.56, 6.66, 23.32], [1.78, 8.66, 23.11], [0.84, 2.01, 22.0], [3.53, 7.65, 21.8], [-1.04, 1.35, 21.02], [-5.24, 7.91, 34.39], [-2.41, 8.85, 33.38], [-5.02, 3.21, 33.28], [1.5, 3.78, 32.34], [2.74, 5.79, 32.24], [-2.07, 10.56, 31.11], [-3.26, 8.57, 30.95], [-4.08, 9.89, 30.05], [-5.29, 7.89, 29.96], [-2.4, 8.85, 28.81], [-5.03, 3.2, 28.7], [1.53, 3.8, 27.8], [2.73, 5.79, 27.69], [-2.05, 10.57, 26.54], [-3.24, 8.58, 26.43], [-4.07, 9.89, 25.52], [-5.27, 7.91, 25.42], [-2.43, 8.84, 24.24], [-5.03, 3.2, 24.17], [1.5, 3.79, 23.31], [2.72, 5.77, 23.09], [-2.04, 10.57, 22.04], [-3.28, 8.58, 21.85], [-3.93, 9.94, 21.03]], "relaxed_positions_A": [[-3.82, 3.82, 6.57], [-1.91, 5.73, 8.41], [-3.82, 3.82, 10.49], [-1.91, 5.73, 12.49], [-3.82, 3.82, 14.41], [-1.85, 5.77, 16.42], [-3.99, 3.86, 17.92], [-1.92, 6.08, 19.34], [-3.82, 7.64, 6.57], [-1.91, 9.55, 8.41], [-3.82, 7.65, 10.49], [-1.91, 9.56, 12.49], [-3.82, 7.65, 14.41], [-2.31, 9.36, 16.59], [-4.97, 7.91, 19.49], [-2.04, 9.03, 19.48], [-3.82, 11.46, 6.57], [-5.73, 5.73, 8.41], [3.82, 7.65, 10.49], [-5.73, 5.73, 12.49], [0.0, 0.0, 14.41], [-5.88, 6.02, 16.51], [-7.39, 4.0, 18.88], [-4.46, 5.02, 20.72], [-0.0, 3.82, 6.57], [1.91, 5.73, 8.41], [-0.0, 3.82, 10.49], [1.91, 5.73, 12.49], [0.0, 3.82, 14.41], [2.06, 5.52, 16.42], [-0.63, 3.31, 18.91], [1.39, 6.82, 20.65], [-0.0, 7.64, 6.57], [-1.91, 1.91, 8.41], [-0.0, 7.65, 10.49], [-1.91, 1.91, 12.49], [0.0, 7.65, 14.41], [-1.71, 1.97, 16.23], [0.32, 7.73, 17.9], [-3.35, 2.09, 20.57], [-4.31, 5.03, 34.35], [-1.48, 5.98, 33.34], [-0.26, 7.97, 33.24], [-5.21, 4.73, 32.3], [-3.98, 6.73, 32.2], [-1.14, 7.68, 31.07], [-2.33, 5.69, 30.91], [-3.15, 7.01, 30.01], [-4.36, 5.02, 29.92], [-1.47, 5.98, 28.77], [-0.27, 7.97, 28.66], [-5.18, 4.74, 27.76], [-3.98, 6.73, 27.65], [-1.11, 7.69, 26.48], [-2.31, 5.7, 26.38], [-3.14, 7.01, 25.48], [-4.33, 5.03, 25.38], [-1.49, 5.96, 24.2], [-0.26, 7.97, 24.12], [-5.21, 4.74, 23.28], [-4.02, 6.75, 23.08], [-1.09, 7.68, 21.96], [-2.27, 5.71, 21.94], [-3.06, 7.03, 21.13], [-3.35, 2.16, 34.35], [-0.52, 3.11, 33.34], [0.69, 5.11, 33.24], [-0.43, 9.51, 32.3], [-3.02, 3.87, 32.2], [-0.19, 4.81, 31.07], [-1.37, 2.83, 30.91], [-2.19, 4.14, 30.01], [-3.4, 2.15, 29.92], [-0.52, 3.11, 28.77], [0.68, 5.1, 28.66], [-0.4, 9.52, 27.76], [-3.03, 3.87, 27.65], [-0.16, 4.82, 26.48], [-1.35, 2.83, 26.38], [-2.19, 4.15, 25.48], [-3.37, 2.15, 25.38], [-0.55, 3.11, 24.18], [0.68, 5.1, 24.11], [-0.43, 9.5, 23.29], [-3.03, 3.86, 23.07], [-0.13, 4.8, 21.94], [-1.31, 2.86, 21.75], [-2.12, 4.21, 21.02], [1.43, 6.94, 34.35], [-7.21, 4.07, 33.34], [-6.0, 6.06, 33.24], [0.52, 6.64, 32.3], [1.76, 8.65, 32.2], [0.77, 1.95, 31.07], [3.41, 7.6, 30.91], [-1.24, 1.28, 30.01], [1.38, 6.93, 29.92], [-7.21, 4.06, 28.77], [-6.01, 6.06, 28.66], [0.55, 6.65, 27.76], [1.75, 8.64, 27.65], [0.8, 1.96, 26.48], [3.43, 7.61, 26.38], [-1.23, 1.28, 25.48], [1.41, 6.94, 25.38], [-7.23, 4.06, 24.17], [-6.02, 6.06, 24.12], [0.55, 6.64, 23.28], [1.75, 8.64, 23.03], [0.81, 2.02, 21.93], [3.5, 7.64, 21.77], [-1.07, 1.33, 20.94], [-5.26, 7.9, 34.35], [-2.43, 8.84, 33.34], [-5.04, 3.2, 33.24], [1.48, 3.78, 32.3], [2.71, 5.78, 32.2], [-2.1, 10.55, 31.07], [-3.28, 8.56, 30.91], [-4.1, 9.88, 30.01], [-5.31, 7.88, 29.92], [-2.43, 8.84, 28.77], [-5.05, 3.19, 28.66], [1.51, 3.79, 27.76], [2.71, 5.78, 27.65], [-2.07, 10.56, 26.48], [-3.26, 8.57, 26.38], [-4.1, 9.88, 25.48], [-5.29, 7.89, 25.38], [-2.46, 8.83, 24.19], [-5.05, 3.19, 24.13], [1.47, 3.78, 23.28], [2.71, 5.76, 23.03], [-2.05, 10.56, 21.98], [-3.26, 8.57, 21.82], [-3.96, 9.92, 20.98]], "largest_force_eV_per_A": 0.035}, "notes_on_the_results": {"warnings": ["The joined cell has rearranged, moving an atom of Nd in NdCd by 1.7 Å, and another search could end elsewhere.", "Alone, the slab of TiB has rearranged, moving an atom of B by 1.9 Å. Its bare levels are that slab's, and the work is measured against it.", "The joined cell is the search's own, and wasn't started again from the lower bare film, so it may not be the lowest. A lower one would have a higher work, and could have another line-up and dipole.", "The comparison with measurements had each search's own bare slabs and joined cell, so it doesn't test a work that is found this way."]}, "run_times": ["structure search with the learned potential PET-MAD and D3 (136 atoms): 215 s on 16 vCPUs (AMD EPYC).", "r²SCAN+rVV10 relaxation of a slab in our DFT code, 4 runs (96 to 136 atoms): 68 to 1,249 s each on 16 vCPUs (AMD EPYC, Intel Xeon).", "r²SCAN+rVV10 single point of a slab in our DFT code, 4 runs (96 to 136 atoms): 36 to 455 s each on 16 vCPUs (AMD EPYC, Intel Xeon).", "r²SCAN+rVV10 relaxation of a slab in our DFT code, 3 runs (40 to 136 atoms): 109 to 1,944 s each on 16 vCPUs (AMD EPYC, Intel Xeon).", "r²SCAN+rVV10 single point of a slab in our DFT code, 3 runs (40 to 136 atoms): 96 to 2,408 s each on 16 vCPUs (AMD EPYC, Intel Xeon).", "r²SCAN+rVV10 relaxation of the film that starts from the table's slab in our DFT code (96 atoms): 423 s on 16 vCPUs (Intel Xeon).", "r²SCAN+rVV10 single point of the film that starts from the table's slab in our DFT code (96 atoms): 264 s on 16 vCPUs (Intel Xeon)."]}